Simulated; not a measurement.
{"formula": "MgNb2O6", "space_group": "Pbcn", "property": "Seebeck coefficient against doping and temperature", "of": {"carriers": "holes"}, "method": {"name": "Boltzmann equation at a constant relaxation time, on HSE06's bands with spin–orbit coupling, as our own script fitted them to its levels and r²SCAN's", "program": "The DFT code and BoltzTraP2 26.3.1", "known_error": "In our only tests with gaps over 1 eV in r²SCAN, on three oxides and TiCoSb, whose gaps reach 2.2 eV, it fell short of all 14 measured coefficients, typically by a third. Our checks add no k-points between the lines that a note describes, so a value can occasionally be off by several times what they show, above all where many bands cross near an edge, as in a supercell."}, "notes": ["Each mass is that of one parabolic band with as many holes and the same conductivity or Seebeck coefficient.", "The values without an axis are for grains of all orientations side by side.", "While one sign of carrier conducts, the coefficient depends on how the relaxation time changes with energy, and not on its length. The second set of values has scattering in proportion to the density of states, which in doped crystals missed measurements by more, nearly always falling short, and sometimes had the wrong sign.", "The highest power factor is sought among the dopings of 10¹⁷ to 10²¹ per cm³ that give the coefficient the carriers' own sign, and leave the Fermi level within 0.5 eV of the gap.", "Doping only moves the Fermi level in the static crystal's bands, which is crude at 10²¹ per cm³. Phonon drag and polarons are left out, and whether the crystal can be so doped or so heated isn't calculated.", "The remaining notes are on the crystal's structure and ground state.", "In a wide-gap oxide of Ti, V, Nb, Ta, Mo or W, the gap in r²SCAN is typically 0 to 15% below the measured edge of absorption, by our tests."], "values": {"net_doping_per_cm3": [1e+18, 1e+19, 1e+20, 1e+21], "seebeck_coefficient_microvolt_per_K": {"300 K": [739, 541, 347, 173], "600 K": [826, 628, 430, 234], "900 K": [861, 662, 464, 266]}, "seebeck_coefficient_with_scattering_by_density_of_states_microvolt_per_K": {"300 K": [633, 435, 243, 91], "600 K": [760, 561, 364, 180], "900 K": [819, 620, 422, 229]}, "seebeck_coefficient_by_axis_microvolt_per_K": {"a": {"300 K": [null, null, null, null], "600 K": [null, null, null, null], "900 K": [null, null, null, null]}, "b": {"300 K": [729, 531, 337, 164], "600 K": [822, 624, 426, 232], "900 K": [868, 669, 471, 275]}, "c": {"300 K": [732, 534, 339, 164], "600 K": [817, 619, 421, 226], "900 K": [850, 652, 454, 256]}}, "conductivity_over_relaxation_time_1e18_per_ohm_m_s": {"300 K": [0.0062, 0.062, 0.61, null], "600 K": [null, null, null, null], "900 K": [null, null, null, null]}, "conductivity_over_relaxation_time_by_axis_1e18_per_ohm_m_s": {"a": {"300 K": [null, null, null, null], "600 K": [null, null, null, null], "900 K": [null, null, null, null]}, "b": {"300 K": [0.0049, 0.048, 0.47, 4.0], "600 K": [0.0031, 0.031, 0.31, 2.8], "900 K": [0.0024, 0.024, 0.24, 2.3]}, "c": {"300 K": [0.0092, 0.092, 0.9, 7.6], "600 K": [0.0058, 0.058, 0.58, 5.4], "900 K": [0.0043, 0.043, 0.43, 4.0]}}, "fermi_level_below_the_valence_band_top_eV": {"300 K": [-0.15, -0.09, -0.03, 0.04], "600 K": [-0.38, -0.26, -0.14, -0.01], "900 K": [-0.62, -0.44, -0.26, -0.08]}, "conductivity_mass_in_electron_masses": {"300 K": [4.5, 4.5, 4.6, null], "600 K": [null, null, null, null], "900 K": [null, null, null, null]}, "seebeck_mass_in_electron_masses": {"300 K": [6.7, 6.7, 6.9, 7.6], "600 K": [6.6, 6.6, 6.6, 6.4], "900 K": [5.7, 5.7, 5.7, 5.6]}, "highest_power_factor_over_relaxation_time_1e10_W_per_m_K2_s": {"300 K": null, "600 K": null, "900 K": null}, "doping_at_that_power_factor_per_cm3": {"300 K": null, "600 K": null, "900 K": null}, "seebeck_coefficient_at_that_power_factor_microvolt_per_K": {"300 K": null, "600 K": null, "900 K": null}, "gap_of_these_bands_eV": 5.2}, "structure": {"cell": {"a": 14.218, "b": 5.716, "c": 5.028}, "sites": [["Mg", "4c", 0, 0.1655, 0.25], ["Nb", "8d", 0.1597, 0.3161, 0.748], ["O", "8d", 0.0793, 0.1154, 0.5904], ["O", "8d", 0.0958, 0.3948, 0.0714], ["O", "8d", 0.2444, 0.375, 0.4202]], "relaxed_in": "r²SCAN", "starting_structure": "a measured one from the Crystallography Open Database"}, "ground_state": {"method": "r²SCAN", "program": "dft", "energy_above_hull_meV_per_atom": 0, "magnetic_order": "none"}, "notes_on_the_results": {"notes": ["The bands are r²SCAN's, corrected by a fit to HSE06's own levels at 36 k-points. Near the edges the fit misses a point that is left out of it by about 6 meV, on average.", "The bands have a gap of 5.20 eV, against a gap of 4.11 eV in r²SCAN with spin–orbit coupling.", "The sums count the calculated bands' states within 1.2 eV of the band edges, with BoltzTraP2's limit on the Fermi function's argument (fd._FD_XMAX) set to 60. For the second set, our script finds the mean squared velocity at each energy in bins of 0.005 meV, on up to eight randomly shifted k-meshes.", "BoltzTraP2 interpolated the bands from 270 k-points that symmetry leaves distinct, and misses further points near the edges by about 1 meV. The crystal's lattice planes lie up to 14.2 Å apart, so each k-point near a band edge was put on a line of 16 across the zone, at right angles to those planes. As a check, the sums were repeated with lines of half as many, and with a Fourier series that is smoother from one line to the next, each time with other random shifts. That changes the given tables of Seebeck coefficients and conductivities by 5% or less, with a coefficient's size taken as at least 86 μV/K and at most 500. Any that it changes by over 5%, or doesn't give, is null, as is an axis's coefficient wherever its conductivity is. So is any mass or power factor that rests on one, or itself changes by over 10%, or whose best doping isn't settled."]}, "run_times": {"this_property": ["r²SCAN+SOC single point with band energies, 9 runs (36 atoms, 24 k-points): from 25 s (bands at 6 k-points) to 2.7 min (bands at 46 k-points) on 16 vCPUs, summing to 12 min.", "Gaussian-process model of a hybrid's correction to the bands, 3 runs: 1 to 2 s each on 4 vCPUs (AMD EPYC), summing to 4 s.", "HSE06+SOC single point with band energies, 5 runs (36 atoms, 12 k-points, bands at 6 k-points, light settings): 2.4 to 3.6 min each on 32 vCPUs (AMD EPYC), summing to 14 min.", "BoltzTraP2, band interpolation and Boltzmann transport, 3 runs (36 atoms, 40 bands): from 49 s (150 irreducible k-points) to 71 s (270 irreducible k-points) on 4 vCPUs (AMD EPYC), summing to 3.0 min.", "Together these used 11 vCPU-hours."]}}